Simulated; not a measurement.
{"formula": "Ba2InIrO6", "space_group": "C2/m", "property": "relaxed structure and formation energy", "method": {"name": "r²SCAN", "program": "our DFT code", "known_error": "On oxides and halides in our tests, it missed measured formation enthalpies by 0.07 eV per atom and volumes by 1% on average. Its competing phases and elements may have used any of our builds. Put on one zero, their energies agreed within 0.13 meV per atom in nine of ten, but about one magnetic run in fifty ended in another state."}, "notes": ["The values with spin–orbit coupling rest on a further run, with no atom moved and the spins started along c. All the others leave it out. In our tests on six compounds, our DFT code and VASP differed by 0.01 eV per atom on average in the coupling's effect on the formation energy.", "The hull is built from a list of measured and predicted phases of these elements, in the same method. Most of those were relaxed by a learned potential and then loosely by DFT, which in a few left the potential's cell as it was.", "In our tests the cohesive energies of 22 transition metals missed by 0.4 eV per atom on average, and a compound carries its elements' errors in proportion.", "A label such as Ba1 counts that element's sites, in the structure's order.", "The formation energy is relative to bcc Ba, tetragonal In, fcc Ir and O₂ molecules.", "A real form can lie above another if it is made at high pressure or temperature. DFT can also misrank two forms, as r²SCAN puts rutile above anatase, and hcp Co above bcc.", "With spin–orbit coupling a gap in r²SCAN is usually too narrow, so it needn't be nearer the real one than the gap without.", "The magnetic orders were compared without spin–orbit coupling, which is strong on Ir, and can change which is lowest.", "r²SCAN can choose the wrong magnetic order, or give one to a crystal that really has none."], "caution": "Some of these results are doubtful; see the notes after them.", "structure": {"cell": {"a": 10.168, "b": 5.855, "c": 14.577, "beta": 90.35}, "sites": [["Ba", "4i", 0.0037, 0, 0.758], ["Ba", "4i", 0.3327, 0, 0.9085], ["Ba", "4i", 0.3412, 0, 0.5999], ["In", "2a", 0, 0, 0], ["In", "4i", 0.325, 0, 0.3513], ["Ir", "2c", 0, 0, 0.5], ["Ir", "4i", 0.3354, 0, 0.1587], ["O", "4i", 0.1304, 0, 0.3994], ["O", "4i", 0.1779, 0, 0.0791], ["O", "4i", 0.4843, 0, 0.2492], ["O", "8j", 0.0796, 0.2578, 0.9131], ["O", "8j", 0.1021, 0.2384, 0.5626], ["O", "8j", 0.2435, 0.2682, 0.7597]], "relaxed_in": "r²SCAN", "before_relaxation": {"source": "a measured one from the Crystallography Open Database", "space_group": "P-3m1", "cell": {"a": 5.873, "c": 14.626}, "sites": [["Ba", "2c", 0, 0, 0.25], ["Ba", "2d", "1/3", "2/3", 0.095], ["Ba", "2d", "1/3", "2/3", 0.414], ["In", "1a", 0, 0, 0], ["In", "2d", "1/3", "2/3", 0.661], ["Ir", "1b", 0, 0, 0.5], ["Ir", "2d", "1/3", "2/3", 0.85], ["O", "6i", 0.1667, 0.8333, 0.5833], ["O", "6i", 0.1667, 0.8333, 0.9167], ["O", "6i", 0.5, 0.5, 0.25]]}}, "values": {"formation_energy_eV_per_atom": -2.048, "energy_above_hull_meV_per_atom": 16, "cohesive_energy_eV_per_atom": 5.11, "band_gap_eV": 0.12, "gap_is_direct": false, "least_direct_gap_eV": 0.18, "density_g_per_cm3": 7.78, "volume_Å3_per_atom": 14.46, "magnetic_order": "ferromagnetic", "kind_of_order_is_decided_in_this_method": true, "net_moment_μB_per_formula_unit": 2.0, "formation_energy_with_spin_orbit_eV_per_atom": -2.059, "band_gap_with_spin_orbit_eV": 0.0, "dimensions_of_bonding": 3, "is_polar": false, "nearest_neighbours_Å": {"Ir–O": 1.96, "In–O": 2.1, "Ba–O": 2.66}, "neighbours": {"Ba1 and Ba2": "12 O at 2.66 to 3.33 Å", "Ba3": "11 O at 2.82 to 3.11 Å [1 more O at 3.61 Å]", "In1": "6 O (4 at 2.13 and 2 at 2.14 Å) [InO₆ octahedron]", "In2": "6 O at 2.10 to 2.22 Å [InO₆ octahedron, angles 75 to 98°]", "Ir1 and Ir2": "6 O at 1.96 to 2.00 Å [IrO₆ octahedron, angles 85 to 93°]", "O1": "1 Ir at 1.98 Å, 1 In at 2.10 Å (Ir–O–In 152°) and 3 Ba (1 at 2.66 and 2 at 2.94 Å)", "O2, O3, O4 and O6": "1 Ir at 1.97 to 2.00 Å, 1 In at 2.13 to 2.22 Å (Ir–O–In 84 to 177°) and 4 Ba at 2.82 to 3.09 Å", "O5": "1 Ir at 1.96 Å, 1 In at 2.11 Å (Ir–O–In 167°) and 4 Ba at 2.85 to 3.33 Å"}, "shortest_distances_of_other_pairs_Å": {"In–Ir": 2.81, "Ba–In": 3.46, "Ba–Ir": 3.52, "Ba–Ba": 3.99}, "lowest_mixture_of_other_formulas": [{"formula": "Ba3InIr2O9", "space_group": "P6_3/mmc", "share_of_atoms": 0.429, "formation_energy_eV_per_atom": -1.994, "structure_is_from": "the Materials Project"}, {"formula": "Ba2IrO5", "space_group": "Pnma", "share_of_atoms": 0.229, "formation_energy_eV_per_atom": -2.066, "structure_is_from": "Alexandria"}, {"formula": "Ba4InIrO8", "space_group": "Cmmm", "share_of_atoms": 0.2, "formation_energy_eV_per_atom": -2.334, "structure_is_by_analogy": true}, {"formula": "In2O3", "space_group": "Ia-3", "share_of_atoms": 0.143, "formation_energy_eV_per_atom": -1.851, "structure_is_from": "the Materials Project"}], "energy_above_that_mixture_meV_per_atom": 10}, "measured": ["The calculation began from the structure of COD 1539358 (Thumm et al., Zeitschrift für anorganische und allgemeine Chemie 477, 161, 1981).", "Measured on Ba2InIrO6 (P-3m1): volume 14.56 Å³/atom (diffraction)."], "notes_on_the_results": {"notes": ["DFT reaches this structure both by itself and after a learned potential has taken the relaxation's first steps. No distortion of lower symmetry was looked for, except any that an order of spins or orbitals brings, so the crystal may be unstable against one.", "The crystal's relaxation began in space group P-3m1 with 30 atoms in the primitive cell, and didn't keep that symmetry.", "Through its 12 O, Ba1 shares faces with 6 Ba, 4 In and 4 Ir, and corners with 11 Ba. Through its 12 O, Ba2 shares faces with 7 Ba, 3 In and 4 Ir, and corners with 9 Ba and 3 In. Through its 11 O, Ba3 shares faces with 5 Ba, 3 In and 2 Ir, edges with 2 Ba, 1 In and 1 Ir, and corners with 8 Ba and 3 Ir. Through its 6 O, In1 shares faces with 8 Ba, and corners with 6 Ir. Through its 6 O, In2 shares faces with 6 Ba and 1 Ir, an edge with 1 Ba, and corners with 3 Ba and 3 Ir. Through its 6 O, Ir1 shares faces with 6 Ba, edges with 2 Ba, and corners with 6 In. Through its 6 O, Ir2 shares faces with 7 Ba and 1 In, and corners with 3 Ba and 3 In.", "The crystal lies 16 meV per atom above another structure of this formula, one from Alexandria in space group Fm-3m. That structure has a formation energy of −2.063 eV per atom and 13.9 Å³ per atom, and is listed with 10 atoms in its primitive cell. On its own mesh of k-points, that structure's gap is zero in r²SCAN (a full calculation may find another magnetic order, and a gap that differs by about 1 eV).", "Another structure of this formula, a measured one (COD 1539358) in space group P-3m1, lies 4 meV per atom above the crystal, which counts as a tie, and has nearly the same volume.", "The band gap is indirect, from a point near k = (0.99, 0.22, −0.5) to the zone-boundary point k = (1, 0, 0). Both edges of the gap belong to the minority spin. The least direct gap within one spin lies at a point near k = (0.89, 0, −0.22). Here k is in the reciprocal axes of the conventional cell.", "With spin–orbit coupling it has no gap, as the valence and conduction bands, of both spins together, overlap by at least 0.05 eV.", "Without a U, the gap in r²SCAN of a compound with moments on an open d shell can be several times too narrow.", "By the formula's charges, its Ir has four 5d electrons, and in an octahedron spin–orbit coupling usually leaves such an ion with no moment (J = 0). So the real crystal may well have no moments on Ir, and no order of them. In our tests K₂OsBr₆ and Ba₂YIrO₆ kept their moments even with the coupling, though both are really non-magnetic (Warzanowski et al., doi:10.1103/PhysRevB.108.125120, 2023; and Hammerath et al., arXiv:1707.06027, 2017)."]}, "run_times": {"relaxation_and_ground_state": ["The learned potential PET-MAD, first guess at the structure, which DFT may not use (30 atoms): 22 s on 4 vCPUs (Intel Xeon).", "Our DFT code, r²SCAN single point, 3 runs (30 atoms): from 18 s (72 k-points, light settings) to 36 s (36 k-points, spin-polarised) on 4 vCPUs (AMD EPYC), summing to 90 s.", "Our DFT code, r²SCAN single point, 29 runs (spin-polarised): from 10 s (30 atoms, 72 k-points, light settings) to 4.6 min (60 atoms, 144 k-points) on 16 vCPUs, summing to 30 min.", "Our DFT code, r²SCAN relaxation, 7 runs (spin-polarised): from 24 s (30 atoms, 50 k-points, 7 steps) to 3.4 min (60 atoms, 48 k-points, 13 steps) on 16 vCPUs (AMD EPYC), summing to 11 min.", "Our DFT code, r²SCAN single point with band energies, 4 runs (30 atoms, spin-polarised): from 22 s (30 k-points, bands at 14 k-points) to 71 s (120 k-points, bands at 106 k-points) on 16 vCPUs (AMD EPYC), summing to 2.7 min.", "Our DFT code, r²SCAN+SOC single point with band energies (30 atoms, 30 k-points, bands at 14 k-points): 3.0 min on 16 vCPUs (AMD EPYC).", "Together these used 13 vCPU-hours."]}}